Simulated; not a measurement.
{"formula": "Cu3InSe4", "space_group": "I-42m", "property": "electric field gradients and quadrupole couplings", "method": {"name": "r²SCAN", "program": "dft", "known_error": "In our tests on 74 crystals, 83 quadrupole couplings of various elements lay typically 10% from the measured ones, and within 25% four times in five, though small ones can be far off."}, "notes": ["The gradients are for atoms at rest. Vzz is the tensor's principal value of largest size. A coupling is the size of eQVzz/h, for the isotope's tabulated quadrupole moment Q (Stone, IAEA, INDC(NDS)-0833, 2021). A site's number counts its element's sites in the structure's order.", "Spin–orbit coupling is left out, which can move the gradients at and beside In. In our tests it moved some heavy elements' by next to nothing, and Bi's in Bi₂Se₃ by over half."], "caution": "Some of these results are doubtful; see the notes after them.", "structure": {"cell": {"a": 5.639, "c": 11.193}, "sites": [["Cu", "2a", 0, 0, 0], ["Cu", "4d", 0, 0.5, 0.25], ["In", "2b", 0, 0, 0.5], ["Se", "8i", 0.232, 0.232, 0.1335]], "relaxed_in": "r²SCAN", "starting_structure": "a guess, made by putting other elements into another crystal's structure, and relaxing or resizing it with learned potentials"}, "values": {"sites": {"Cu1": {"Vzz_1e21_V_per_m2": 0.39, "asymmetry": 0.0, "Vzz_axis": "along c", "isotope": "63Cu", "quadrupole_coupling_size_MHz": 2.08, "highest_NQR_line_MHz": 1.04}, "Cu2": {"Vzz_1e21_V_per_m2": -0.35, "asymmetry": 0.0, "Vzz_axis": "along c", "isotope": "63Cu", "quadrupole_coupling_size_MHz": 1.88, "highest_NQR_line_MHz": 0.94}, "In": {"Vzz_1e21_V_per_m2": 0.41, "asymmetry": 0.0, "isotope": "115In", "quadrupole_coupling_size_MHz": 7.65, "highest_NQR_line_MHz": 1.28}, "Se": {"Vzz_1e21_V_per_m2": 9.55, "asymmetry": 0.27}}}, "ground_state": {"method": "r²SCAN", "program": "dft", "energy_above_hull_meV_per_atom": 2, "magnetic_order": "none"}, "notes_on_the_results": {"notes": ["At Cu1, a coarser mesh of k-points changes the gradient by 6%.", "By Löwdin's projections, Cu1's d orbitals hold 9.67 electrons, and dxy + dx²−y² − (dxz + dyz)/2 − dz² is +0.04, with z along the axis of Vzz; Cu2's d orbitals hold 9.68 electrons, and dxy + dx²−y² − (dxz + dyz)/2 − dz² is −0.02, with z along the axis of Vzz. These counts move charge from anions to cations, so they compare only between sites with like neighbours, and to about 0.03 electron. A positive imbalance makes Vzz more positive, but uneven p orbitals, which aren't counted, often outweigh it.", "At In and Se, a coarser mesh of k-points may change the gradient by up to a quarter, or by 0.04 × 10²¹ V/m² where it is small.", "The remaining notes are on the crystal's structure and ground state.", "An estimate puts this formula's other structure higher. It rests on a stored DFT result in the DFT code's r²SCAN+rVV10, shifted by a fit to the scale of the DFT code's r²SCAN. Only the shift depends on a structure that a learned potential relaxed."]}, "run_times": {"this_property": ["r²SCAN single point with electric field gradients (8 atoms, 2,304 k-points): 29 s on 16 vCPUs (AMD EPYC).", "r²SCAN single point with electric field gradients (8 atoms, 1,024 k-points): 57 s on 4 vCPUs (AMD EPYC).", "r²SCAN single point (8 atoms, 600 k-points): 40 s on 4 vCPUs (AMD EPYC).", "Together these used 14 vCPU-minutes."]}}